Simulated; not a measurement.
{"formula": "Ti6IrBi2", "space_group": "P-62m", "property": "magnetic moments under pressure", "method": {"name": "r²SCAN, from cells of slightly less and more volume with the shape and atoms relaxed, at 0 K", "program": "dft", "known_error": "In our tests of r²SCAN on three strongly magnetic metals, the net moment's fall with pressure was within 12% of the measured one in two of them, but three times too small in YFe₂, and in 29 crystals whose d ln m/d ln V was 1 or more, another meta-GGA found no magnetic order in half, and typically differed by a factor of two in the rest."}, "notes": ["The values leave out spin–orbit coupling."], "caution": "The crystal's structure or ground state is in some doubt; see the notes after the results.", "structure": {"cell": {"a": 7.479, "c": 3.53}, "sites": [["Ti", "3f", 0.3856, 0, 0], ["Ti", "3g", 0.7569, 0, 0.5], ["Ir", "1a", 0, 0, 0], ["Bi", "2d", "1/3", "2/3", 0.5]], "relaxed_in": "r²SCAN", "starting_structure": "a calculated one from the Open Quantum Materials Database"}, "values": {"log_moment_slope_with_log_volume": 4.81, "hydrostatic_bulk_modulus_GPa": 107}, "ground_state": {"method": "r²SCAN", "program": "dft", "energy_above_hull_meV_per_atom": 63, "magnetic_order": "antiferromagnetic"}, "notes_on_the_results": {"notes": ["With 2% less and more volume (steps of 0.02 in ln V), and the shape and atoms relaxed, in the same magnetic order, the pressure changes by +2.25 and −2.03 GPa, which is a bulk modulus of 107 GPa. Each 1% of volume changes a by 0.27% and c by 0.46%.", "The integral of the spin density's size, which is 0.42 μB per atom, changes by −10.01% when squeezed and by +9.24% when stretched, so d ln m/d ln V is 4.81.", "The remaining notes are on the crystal's structure and ground state.", "Only some starts reach its moments, and DFT often gives such a metal moments that the real one lacks, so this one's may not be real.", "In its magnetic order, a distortion shifts atoms by up to 0.02 Å, which is averaged out in the structure that is given."]}, "run_times": {"this_property": ["r²SCAN relaxation in a fixed cell, 6 runs (18 atoms, 245 k-points, spin-polarised): from 92 s (2 steps) to 4.7 min (5 steps) on 16 vCPUs (Intel Xeon), summing to 17 min."]}}